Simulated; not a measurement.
{"formula": "CaRhBi2", "space_group": "P4/nmm", "property": "magnetic ground state among collinear orders", "method": {"name": "r²SCAN+rVV10", "program": "dft", "known_error": "On metals with no moment on V to Ni or in an f shell in our tests, it told rightly whether a magnet has a net moment or is an antiferromagnet in 4 of 7, gave moments to 7 of 18 that have no magnetic order, and made weak magnets' moments several times too large. Its competing phases and elements may have used any of our builds. Put on one zero, their energies agreed within 0.13 meV per atom in nine of ten, but about one magnetic run in fifty ended in another state."}, "notes": ["The moments are spins alone, and a site's is that within a sphere whose radius is about 0.4 of its atom's shortest bond.", "The values with spin–orbit coupling rest on a further run, with no atom moved and the spins started along c. All the others leave it out.", "The polarisation is averaged over about 0.1 eV.", "The magnetic orders were compared without spin–orbit coupling, which is strong on Rh, and can change which is lowest."], "caution": "Some of these results are doubtful; see the notes after them.", "values": {"magnetic_order": "ferromagnetic", "kind_of_order_is_decided_in_this_method": false, "net_moment_μB_per_formula_unit": 0.36, "magnetisation_T": 0.042, "site_moments_μB": {"Rh": 0.33}, "spin_polarisation_at_fermi_level_percent": 12, "with_spin_orbit": {"sizes_of_spin_moments_μB": {"Rh": 0.3}, "net_spin_moment_μB_per_formula_unit": 0.33}, "without_it_on_the_same_k_points": {"sizes_of_spin_moments_μB": {"Rh": 0.32}, "net_spin_moment_μB_per_formula_unit": 0.38}, "list_of_orders": [{"order": "parallel spins", "energy_meV_per_magnetic_atom": 0}, {"order": "spins opposed in all of the Rh–Rh pairs at 9.86 Å", "energy_meV_per_magnetic_atom": 0.1}, {"order": "no moments", "energy_meV_per_magnetic_atom": 11.9}]}, "structure": {"origin_choice": 2, "cell": {"a": 4.532, "c": 9.864}, "sites": [["Ca", "2c", 0.25, 0.25, 0.2374], ["Rh", "2a", 0.75, 0.25, 0], ["Bi", "2b", 0.75, 0.25, 0.5], ["Bi", "2c", 0.25, 0.25, 0.8484]], "relaxed_in": "r²SCAN+rVV10", "starting_structure": "a calculated one from the Alexandria database"}, "ground_state": {"method": "r²SCAN+rVV10", "program": "dft", "energy_above_hull_meV_per_atom": 32}, "notes_on_the_results": {"notes": ["By their coarse meshes of k-points, the list's energies can be several meV off.", "The magnetic order is undecided, since the lowest states are too close to rank with confidence. One of them has opposed spins and no net moment, and the values are for another. DFT often gives a metal weak moments that the real one lacks, so this one's may not be real.", "This is the lowest state found from ten collinear starts. The list's distances and energies, per Rh, are from rougher runs with fewer k-points, on the structure relaxed from parallel spins. With the two compared states relaxed and with the full k-points, the best other state lies 0.2 meV per Rh higher."]}}